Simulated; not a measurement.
{"formula": "RbFeCl3·2H2O", "space_group": "Pcca", "property": "a calculation that gave no result", "of": {"calculation": "the phonons' Boltzmann equation", "settings": {"functional": "r2SCAN+U", "temperature": 300, "grain": 100}}, "method": {"name": "the phonons' Boltzmann equation, for the crystal as relaxed in r²SCAN+U (U = 2.5 eV on Fe)", "program": "dft"}, "notes": ["The remaining notes are on the crystal's structure and ground state.", "In our tests on five chlorides and bromides, the gap in r²SCAN with a U was up to 1.5 eV too narrow.", "r²SCAN+U can choose the wrong magnetic order, or give one to a crystal that really has none."], "caution": "Some of these results are doubtful; see the notes after them.", "structure": {"cell": {"a": 8.923, "b": 6.907, "c": 11.308}, "sites": [["Rb", "4d", 0.25, 0, 0.1517], ["Fe", "4c", 0, 0.4693, 0.25], ["O", "8f", 0.0717, 0.3146, 0.8691], ["H", "8f", 0.0227, 0.3041, 0.9462], ["H", "8f", 0.1791, 0.299, 0.8835], ["Cl", "4e", 0.25, 0.5, 0.1486], ["Cl", "8f", 0.0869, 0.2129, 0.3904]], "relaxed_in": "r²SCAN+U (U = 2.5 eV on Fe)", "starting_structure": "a measured one, of the deuterated compound, from the Crystallography Open Database"}, "ground_state": {"method": "r²SCAN+U", "program": "dft", "energy_above_hull_meV_per_atom": 0, "magnetic_order": "antiferromagnetic"}, "notes_on_the_results": {"notes": ["Those differ slightly, which adds to the error of any difference between the runs, and can by itself fail a check.", "It was stopped before it finished."]}, "run_times": {"this_calculation": ["PBEsol+U single point, 2 runs (44 atoms, 18 k-points, spin-polarised): 49 to 50 s each on 4 vCPUs (AMD EPYC).", "PBEsol+U single point (44 atoms, 72 k-points, spin-polarised): 38 s on 16 vCPUs (AMD EPYC).", "Drawing of randomly displaced supercells: 4 s on 4 vCPUs (AMD EPYC).", "PBEsol+U search for the lowest filling of the orbitals (44 atoms, 4 k-points, spin-polarised, light settings): 71 s on 4 vCPUs (AMD EPYC).", "r²SCAN+U single point, 10 runs (spin-polarised): from 2.8 min (132 atoms, 2 k-points) to 15 min (220 atoms, 4 k-points) on 16 vCPUs (AMD EPYC), summing to 71 min.", "r²SCAN+U single point, with its SCF unconverged, 23 runs (spin-polarised): from 15 min (176 atoms, 2 k-points) to 54 min (176 atoms, 4 k-points) on 16 vCPUs (AMD EPYC), summing to 12 h.", "r²SCAN+U single point, with its SCF unconverged (220 atoms, 4 k-points, spin-polarised): 27 min on 32 vCPUs (AMD EPYC).", "PBEsol+U relaxation (44 atoms, 18 k-points, spin-polarised, 7 steps): 36 s on 16 vCPUs (AMD EPYC).", "PBEsol+U single point with band energies, 2 runs (44 atoms, 72 k-points, spin-polarised): 57 s (bands at 16 k-points) and 73 s (bands at 40 k-points) on 16 vCPUs (AMD EPYC).", "PBEsol+U DFPT permittivity and Born charges with their ground state (44 atoms, 18 k-points, 4×4×4 k-mesh for the field's response in a reduced basis, spin-polarised): 8.0 min on 16 vCPUs (AMD EPYC).", "r²SCAN+U single point, 18 runs (spin-polarised): from 38 min (132 atoms, 4 k-points) to 2.3 h (176 atoms, 4 k-points) on 32 vCPUs, summing to 21 h.", "r²SCAN+U single point, 6 runs (spin-polarised): from 21 min to 35 min (both of those: 220 atoms, 1 k-point) on 16 vCPUs, summing to 3.0 h.", "Together these used 963 vCPU-hours."]}}